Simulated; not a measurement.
{"what": "Modifying a surface, as before an etch: added Cl, on bare InP(110)", "coverage": "2 Cl atoms in the cell, which is 1.4 per nm², or 1/3 for each (1×1) cell of the unreconstructed face", "series": "The coverage changes, through 2, 4, 6, 8, 12, 16, 18 and 24 in the cell.", "method": "Plane-wave PAW DFT in our DFT code, with a smooth cutoff centred on 570 eV, a Γ-centred 3×3 mesh, a dipole correction, and Gaussian smearing of 0.02 eV, extrapolated to zero. Slabs and gases were relaxed in r²SCAN+rVV10. RPBE, rev-vdW-DF2 and HSE06 are single points on the r²SCAN+rVV10 structures and lattice, and of those only rev-vdW-DF2 has dispersion. The cell keeps the untreated lattice, so a modified layer can be strained. Energies have no zero-point, thermal or spin–orbit terms, and none is a barrier. Each slab's energy had a search for lower electronic states, spin-polarised ones included (a lighter one in HSE06). Each gas is the lowest of a few shapes, in each functional's own lowest spin, which needn't be the measured ground state.", "starting_surface": "In₃₀P₃₀, over 147.0 Å². The slab was cut from the bulk crystal, with 5 atomic layers and a bare, relaxed back. The lowest 2 are held.", "search": "Basin hopping with short anneals, on the learned potentials PET-MAD-XS and PET-MAD-S (1.6), which have no spin, tried 5,052 structures, with the added atoms on the surface, in its bonds and beneath it. The lowest structures on like materials, at a neighbouring coverage (after a further search) and with other added elements were also tried here, first on a learned potential. The structure shown was missed by this coverage's own search, and found by a further search from a neighbouring coverage's lowest. The surface's own atoms could move, but none was added or lost. A structure didn't count if a molecule had come off, if two like added atoms had bonded, if one lay among the held atoms, or if it stood over 6 Å above the starting top. DFT calculated 18 of them and relaxed 13, with PET-MAD-S choosing the optimiser's steps. The lowest in this cell needn't be the real surface's form, nor one that it can reach.", "known_errors": "This kind's check against measurements passed for structures, and missed for energies and levels. In r²SCAN+rVV10, 25 bond lengths of adatoms on metals, Si and Ge were off by a mean 1.3% (0.03 Å), and the commonest site was right in all 30 layers, though for I on Ni(100) the lowest structure was a rebuilt one, and not the measured overlayer. It overbound H, O, Cl and I on metals by a mean 12% of the bond to the free atom (0.41 eV in 14 cases, against a mark of 8%), and by 28% in the four with a halogen. On those 14, rev-vdW-DF2 erred by 12% and RPBE by 5%. They take the lowest calculated coverage, which can be below the measured one. In r²SCAN+rVV10, eight changes of a work function, ionisation energy or electron affinity were off by a mean 38% (0.51 eV, against a mark of 25%), and 11 of 12 measured signs were right. The largest error was 87% (2.6 eV), for O on diamond, where the search found a rebuilt layer that the real surface needn't have. No binding energy was checked on a semiconductor. Against nine measured enthalpies of reactions among main-group gases, the bare electronic energies were off by a mean 2% (0.16 eV) in r²SCAN+rVV10, 8% in RPBE, 5% in rev-vdW-DF2 and 2% in HSE06. Against four of tungsten's fluorides, which also lack spin–orbit coupling, r²SCAN+rVV10 overbound by a mean 7% (0.9 eV). Removal energies haven't been checked against measurements, and aren't etch rates. They can jump by several eV between coverages, with how well the hole heals. Of about 1,600 whose remaining atoms another calculation also reached, a fifth were over 10% lower with the rest in its lowest known form. RPBE's removal energies can be far below the others'. In one test each on Si, TiN and HfO₂, relaxing the slabs in RPBE at its own volume raised them by 1, 5 and 19% (up to 0.65 eV), which closed under a fifth of that difference. A second search, twice as hard and from another seed, ended over 0.05 eV a cell above or below the first in 3 of 78 plain overlayers, and in 33 of 76 rebuilt layers. Those 33 differed by a median 3% of the mean reaction energy (0.04 eV), and four by over 10%. On the same structures and one k-point, VASP differed from our DFT code by a mean 0.7% in both 173 reaction energies (0.01 eV) and 100 removal energies (0.03 eV). Lower structures can still have been missed. A rebuilt layer's shift of levels depends on the structure that its search ended in, which all the methods share. In 76 such layers a second search moved it by a mean 22% (0.24 eV) in r²SCAN+rVV10, and by up to 2 eV, with a change of sign. It moved 78 plain overlayers' shifts by a mean 4%, and seven of those by 0.05 to 0.5 eV.", "lowest_structure_in_r²SCAN+rVV10": "Back bonds broken in the cell: 4. Added atoms that lie beneath a neighbour: 0. Atoms other than H, N, O, S and halogens that lie over 1.2 Å from the starting places that they best match: 1 In (up to 3.4 Å; 1 lifted by over 1.5 Å, and at most 1.7) and 1 P (up to 3.1 Å). New bonds among the surface's own atoms: 1 In–In, 2 P–P and 1 In–P.", "reaction_energies_eV (negative is downhill)": [{"reaction": "1/2 Cl₂(g) → Cl(surface)", "mean_from_the_starting_surface": {"r²SCAN+rVV10": -1.79, "RPBE": -1.45, "rev-vdW-DF2": -1.69, "HSE06": -1.56}, "methods_on_its_sign": "they agree"}, {"reaction": "Cl(g) → Cl(surface)", "mean_from_the_starting_surface": {"r²SCAN+rVV10": -3.1, "RPBE": -2.75, "rev-vdW-DF2": -3.1, "HSE06": -2.87}, "methods_on_its_sign": "they agree"}, {"reaction": "HCl(g) → Cl(surface) + 1/2 H₂(g)", "mean_from_the_starting_surface": {"r²SCAN+rVV10": -0.83, "RPBE": -0.55, "rev-vdW-DF2": -0.83, "HSE06": -0.58}, "methods_on_its_sign": "they agree"}], "taking_off_an_atom": {"about": "The energy to take one atom of the surface into the gas, alone or with ligands from within 5 Å. PET-MAD-S ranked up to 12 unlike atoms that have enough within that reach, mostly with only their own and the nearest others, and DFT relaxed what the easiest of those left behind. That had no further search, so each value is an upper bound on its reaction's energy in this cell. A lone atom was taken from a modified site. Bonds and moves are net changes, since a like atom can drop into the hole. Only these products were tried.", "from_this_surface": [{"leaves_as": "InCl(g)", "its_unpaired_electrons_in_r²SCAN+rVV10": 0, "energy_eV": {"r²SCAN+rVV10": 2.81, "RPBE": 1.73, "rev-vdW-DF2": 2.23, "HSE06": 2.46}, "methods_on_the_sign": "they agree", "bonds_cut": {"In–P": 2, "In–Cl": 1}, "its_ligands": "It had 1 of its 1 ligand already.", "atoms_tried": 5, "largest_move_of_the_rest_Å": 1.27}], "from_the_starting_surface": [{"leaves_as": "In(g)", "its_unpaired_electrons_in_r²SCAN+rVV10": 1, "energy_eV": {"r²SCAN+rVV10": 5.54, "RPBE": 4.17, "rev-vdW-DF2": 4.62, "HSE06": 5.3}, "methods_on_the_sign": "they agree", "bonds_cut": {"In–P": 3}, "net_bonds_gained_by_the_rest": {"P–P": 2, "In–P": -2}, "atoms_tried": 2, "largest_move_of_the_rest_Å": 1.55, "with_the_rest_in_its_lowest_known_form": {"about": "Another calculation reached a lower structure of the remaining atoms, by taking InO off the surface with added O (1 in the cell). Getting there from this one may take several hops, which weren't calculated.", "energy_eV": {"r²SCAN+rVV10": 5.02, "RPBE": 3.9, "rev-vdW-DF2": 4.41, "HSE06": 4.75}}}]}, "the_modified_layer": {"about": "All in r²SCAN+rVV10, as means over each group. For the surface's own atoms, two numbers are the values before and after the modification. Bonds are judged by distance. A back bond joins two of the starting surface's atoms, other than H and terminal groups, and counts as broken once it's 25% longer or another atom has gone into it. ICOHP (more negative for a stronger covalent bond, and not a bond energy) and the bond order ICOBI come from our DFT code's own, still provisional projection, and compare only between bonds of the same elements. Bader's charges are left out where their basins are in doubt. Löwdin's depend on the projection, and show only trends.", "added_atoms": [{"atoms": "1 Cl, bonded to 2 In", "height_over_those_Å": 1.22, "Bader_charge_e": -0.62, "Löwdin_charge_e": -0.24, "Cl–In": {"length_Å": 2.56, "range_Å": [2.53, 2.59], "ICOHP_eV": -3.46, "ICOBI": 0.51}}, {"atoms": "1 Cl, bonded to 1 In", "height_over_those_Å": 2.1, "Bader_charge_e": -0.61, "Löwdin_charge_e": -0.34, "Cl–In": {"length_Å": 2.346, "ICOHP_eV": -5.7, "ICOBI": 0.86}}], "lowest_and_highest_added_atom_over_the_starting_top_Å": [1.51, 3.12], "mean_distance_to_the_nearest_like_added_atom_Å": {"Cl": 3.85}, "the_surface's_atoms": [{"atoms": "1 In, bonded to 1 Cl of the added atoms", "rise_Å": 0.22, "Bader_charge_e": [0.87, 1.01], "change_of_Löwdin_charge_e": -0.03, "back_bonds_an_atom": {"before": 3.0, "kept": 3.0}, "kept_back_bonds": {"to": "P", "length_Å": [2.512, 2.548], "ICOHP_eV": [-4.89, -4.56], "ICOBI": [0.911, 0.818]}}, {"atoms": "1 lifted In, bonded to 2 Cl of the added atoms", "rise_Å": 1.66, "Bader_charge_e": [0.87, 1.26], "change_of_Löwdin_charge_e": 0.17, "back_bonds_an_atom": {"before": 3.0, "kept": 1.0, "broken": 2.0, "new": {"P": 1.0}}, "kept_back_bonds": {"to": "P", "length_Å": [2.509, 2.59], "ICOHP_eV": [-5.07, -4.25], "ICOBI": [0.967, 0.794]}}], "broken_back_bonds_in_the_cell": 4}, "levels_eV": {"about": "The edges are the highest filled and lowest empty levels on the mesh, from the vacuum over the top face. The whole slab's are often states of its untreated back, so the upper half's take only levels with a third or more of their weight above about the starting slab's middle, and can jump by 1 eV or more as a level crosses that share. They are a thin slab's, which may be surface states, and aren't the bulk's ionisation energy or electron affinity.", "edges": {"r²SCAN+rVV10": {"before": {"whole_slab": [-5.41, -4.01], "upper_half": [-5.41, -4.01]}, "after": {"whole_slab": [-5.81, -4.55], "upper_half": [-5.81, -4.55]}}, "HSE06": {"before": {"whole_slab": [-5.6, -3.83], "upper_half": [-5.6, -3.83]}, "after": {"whole_slab": [-6.0, -4.4], "upper_half": [-6.0, -4.4]}}}, "rise_of_the_vacuum_level_over_the_held_atoms'_potential": {"r²SCAN+rVV10": 0.57, "RPBE": 0.58, "rev-vdW-DF2": 0.58, "HSE06": 0.6}}, "other_structures": {"others_that_r²SCAN+rVV10_relaxed_to_within_0.01_to_0.2_eV_a_cell": 3, "some_with_other_sites_or_bonds (which needn't be the next lowest)": [{"r²SCAN+rVV10_energy_above_this_one_eV_a_cell": 0.19, "added_atoms": "1 Cl bonded to 1 In; 1 Cl bonded to 1 P. Broken bonds of the surface's own: 0."}, {"r²SCAN+rVV10_energy_above_this_one_eV_a_cell": 0.2, "added_atoms": "1 Cl bonded to 1 In; 1 Cl bonded to 3 In. Broken bonds of the surface's own: 1. New ones: 1."}]}, "structure": {"about": "Relaxed in r²SCAN+rVV10, in Cartesian Å, and without its 36 deepest atoms.", "cell": [[12.486, 0.0, 0.0], [0.0, 11.772, 0.0], [0.0, 0.0, 28.0]], "added": ["Cl 0.58 9.14 13.90", "Cl 3.88 10.33 12.29"], "others": ["In 1.49 9.64 11.79", "P 6.27 7.63 10.80", "P 10.39 7.61 10.80", "P 6.26 1.70 10.79", "P 1.94 1.27 10.59", "P 2.01 7.44 10.50", "P 0.35 11.51 10.42", "In 4.25 0.22 10.35", "In 4.28 6.32 10.12", "In 8.31 6.36 10.10", "In 12.31 6.22 10.07", "In 8.44 0.80 9.90", "In 10.19 2.73 8.62", "In 6.15 2.98 8.59", "In 10.49 8.92 8.57", "In 1.95 2.79 8.57", "P 8.40 10.38 8.54", "P 12.31 4.24 8.53", "In 6.32 8.88 8.53", "P 4.01 4.39 8.53", "P 0.17 10.37 8.49", "P 8.26 4.45 8.46", "P 4.22 10.30 8.43", "In 2.16 8.81 8.29"]}, "run_times": ["r²SCAN+rVV10 relaxation of the starting surface in our DFT code, with other functionals' single points (60 atoms): 1,436 s on 16 vCPUs (AMD EPYC 9755).", "r²SCAN+rVV10 relaxations of a gas in our DFT code, with other functionals' single points, 6 runs (1 to 2 atoms): 29 to 690 s each on 8 vCPUs (AMD EPYC).", "relaxations with the treatment undone, on the learned potential PET-MAD-S (1.6): 27 s on 16 vCPUs (AMD EPYC 9755).", "r²SCAN+rVV10 relaxations of the surfaces that products leave behind, in our DFT code, with other functionals' single points, 2 runs (59 to 60 atoms): 3,367 to 3,458 s each on 16 vCPUs (AMD EPYC, AMD EPYC 9755).", "HSE06 single points in our DFT code, from r²SCAN+rVV10's states (59 atoms): 3,872 s on 32 vCPUs (AMD EPYC 9755).", "basin hopping on the learned potentials PET-MAD-XS and PET-MAD-S (1.6), 3 runs (62 atoms): 575 to 918 s each on 16 vCPUs (AMD EPYC).", "r²SCAN+rVV10 relaxations of a coverage's candidates in our DFT code, with other functionals' single points, 2 runs (62 atoms): 1,332 to 2,008 s each on 16 vCPUs (AMD EPYC, AMD EPYC 9755).", "relaxations with a learned potential, and not DFT, 4 runs (62 atoms): 1 s each on one shared H100.", "HSE06 single points in our DFT code, from r²SCAN+rVV10's states (62 atoms): 84 s on one H100.", "a look for atoms to remove, on the learned potential PET-MAD-S (1.6): 41 s on 16 vCPUs (AMD EPYC 9755)."]}